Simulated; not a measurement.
{"formula": "VCrMn3", "space_group": "Cmcm", "property": "magnetocrystalline anisotropy and orbital moments", "method": {"name": "r²SCAN with spin–orbit coupling, in the projected form, by second variation, summed by tetrahedra", "program": "dft", "known_error": "On 20 ferromagnetic metals in our tests, given their measured structures and orders, it had the measured easy direction for 16 and the anisotropy constant within a factor of two for 10, but another order can reverse its sign. r²SCAN has no unique form for spins that can tilt. On 60 random magnets with small cells, in the DFT code but with smearing, older PAW data and coarser k-meshes, the spin–orbit part in its multicollinear form, which we trust less, differed from the projected form's by a median of 21%, and had the other sign for 6. In the projected form, second variation came within 10% of self-consistent runs for 56 of the 58 of those that had both."}, "notes": ["The anisotropy is for 0 K, and includes the dipolar energy. We haven't tested the orbital moments against measurements.", "The remaining notes are on the crystal's structure and ground state.", "r²SCAN can give a metal moments that are too large, or that the real one lacks, and can choose the wrong order.", "r²SCAN's large moments on Mn made several metals' volumes over 5% too large in our tests."], "caution": "The crystal's structure or ground state is in some doubt; see the notes after the results.", "values": {"anisotropy_constant_MJ_per_m3": 0.11, "anisotropy_energy_meV_per_magnetic_atom": 0.0094, "easy_axis": "b", "direction_is_clear_of_the_k_point_error": true, "orbital_moments_μB": {"spins along b": {"V": -0.021, "Cr": -0.017, "Mn1": 0.007, "Mn2": 0.008, "Mn3": 0.007}, "spins along a": {"V": -0.021, "Cr": -0.016, "Mn1": 0.006, "Mn2": 0.008, "Mn3": 0.007}}}, "structure": {"cell": {"a": 4.285, "b": 15.361, "c": 4.285}, "sites": [["V", "4c", 0, 0.1498, 0.25], ["Cr", "4c", 0, 0.3492, 0.25], ["Mn", "4c", 0, 0.5509, 0.25], ["Mn", "4c", 0, 0.7506, 0.25], ["Mn", "4c", 0, 0.9489, 0.25]], "relaxed_in": "r²SCAN", "starting_structure": "a calculated one from the Alexandria database"}, "ground_state": {"method": "r²SCAN", "program": "dft", "energy_above_hull_meV_per_atom": 0, "magnetic_order": "antiferromagnetic"}, "notes_on_the_results": {"notes": ["In the calculated order, spins are opposed in all of the Mn3–V pairs at 2.63 Å and in all of the Mn1–V pairs at 2.63 Å. An element's sites are numbered as they come in the structure. The real crystal's pattern can be another.", "Spin–orbit coupling is added to the collinear state by second variation. In r²SCAN the spin moments within atomic spheres are V ±2.11, Cr ±3.03, Mn1 ±3.58, Mn2 ±3.43, Mn3 ±3.58 μB. The magnetic atoms are taken to be those of V, Cr, Mn1, Mn2 and Mn3.", "The easiest direction is b. Spins along a cost 0.0094 meV per magnetic atom more, and along c, the hardest, 0.0095. The barrier between the first two is K = 0.106 MJ/m³, to within about 0.008 from the k-points and how they are summed.", "In meV per magnetic atom, the energy along a less that along b is made of +0.0162 from spin–orbit coupling in second variation with smearing, +0.0003 from removing the smearing and −0.0070 from the dipolar fields between the atoms (without a sample's shape). Half the change in each element's spin–orbit energy is V +0.0004, Cr +0.0049, Mn +0.0108. That splits what two elements cause together equally between them, and would add up to the first part if second order were exact.", "Orbital moments are means over a site's atoms, projected on orthogonalised (Löwdin) atomic orbitals, in second variation, and positive where parallel to the atom's spin.", "The dipolar part is summed over the spin density of the run without spin–orbit coupling. It leaves out each atom's field on itself, taking an atom to be all the points that lie nearest to it. With touching spheres as the atoms, it would be −0.0069 meV per magnetic atom, in place of −0.0070.", "In its projected form, r²SCAN sees the spin density only along the direction that is being tested, so a tilt of the spins away from that direction has no exchange field.", "The finest k-mesh has 1,152 points. The directions' energies are summed on it by tetrahedra, which have no smearing but converge more slowly with the k-mesh. The density, the spin and orbital moments and the elements' shares have a Gaussian smearing of 0.1 eV. The PAW data and the cutoff, of 528 eV, are the defaults of the DFT code.", "The remaining notes are on the crystal's structure and ground state.", "Against the structure on which the magnetic orders were first compared, the lowest one's relaxation strains the crystal by up to 2.7% and shifts atoms by up to 0.10 Å."]}, "run_times": {"this_property": ["r²SCAN single point (20 atoms, 144 k-points, spin-polarised): 27 s on 8 vCPUs (Intel Xeon).", "NumPy and SciPy, dipolar sum over the spin density: 7 s on 8 vCPUs (Intel Xeon).", "r²SCAN single point with force-theorem magnetic anisotropy, continued from the converged state (20 atoms, 144 k-points, 1,152-point k-mesh for the non-self-consistent bands, spin-polarised): 6.8 min on 8 vCPUs (Intel Xeon).", "Together these used 59 vCPU-minutes."]}}